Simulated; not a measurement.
{"material": "amorphous SiO₂/largely crystalline HfO₂ with an oxide layer of 50% Hg and 50% La", "family": "dipole layers between amorphous silica and largely crystalline hafnia", "design": {"dopant": "La", "codopant": "Hg", "share": 50}, "added_cations_1e14_per_cm2": {"Hg": 3.63, "La": 3.63}, "method": "Learned potentials made this structure. NEP89 quenched the two films, and PET-MAD relaxed them, and then, with every mass set to 25 u, melted the middle of the stack at 5000 K, held it at 3200 K for 4.5 ps, cooled it to 1400 K in 9 ps and then to 100 K, and relaxed it. r²SCAN at 500 eV (PAW, Γ point, dipole correction) then relaxed it for up to 12 steps, towards 0.12 eV/Å. Atoms tagged 0 stayed where the potentials put them, and those tagged 2 moved as one body. The undoped stacks' and crystalline oxides' values were calculated beforehand in the DFT code, with the same PAW files. A threshold shift is the vacuum step of a blank, which is the same stack with a layer of HfO₂, less this stack's.", "check_against_measurements": "This method missed its check: for six elements, differences between mean shifts were 0.32 V off, where 0.25 was allowed and predicting no change gives 0.44. That supports a large change's direction, and not its size. The other quantities are unchecked. No measured shift was compared for Hg.", "limits": "There is no silicon channel, gate metal or fixed charge, and the layer was put at the interface by hand. The potentials have no explicit long-range electrostatics. PET-MAD's energies favour large dipoles more than r²SCAN's do, so it probably exaggerates differences between layers. The slab's free faces can set its gap. The melt's height is fixed by an assumed volume for each oxide, which the added thickness mostly repeats.", "note": "This is one small glass. Its step scatters from glass to glass by 0.6 to 1.2 V, depending on the layer, so only the mean of many is a prediction. A state's shares are as the DFT code divides it among the atoms, and another division would give other shares.", "zero_of_the_shifts": "The blank only adds HfO₂ to HfO₂, which should shift nothing, yet its vacuum step lies 0.26 ± 0.05 V from that of the stack with no layer, for an unknown cause. So the zero of these shifts is unsure by about that much, and those from the blank were mostly more negative than the measured ones.", "left_out_of_the_mean_because": "the gap was under 0.2 eV", "r2SCAN": {"vacuum_step_hafnia_less_silica_eV": -1.164, "slab_gap_eV": 0.004, "highest_filled_state_shares": {"O": 0.92, "Si": 0.01, "Hf": 0.02, "La": 0.01, "Hg": 0.04}, "lowest_empty_state_shares": {"O": 0.91, "Si": 0.01, "Hf": 0.01, "La": 0.01, "Hg": 0.06}, "threshold_shift_V": -0.613, "largest_force_left_eV_per_angstrom": 0.095, "dopants": {"Hg": {"effective_coordination_number": 2.08, "oxygen_bond_angstrom": 2.122, "share_of_its_oxygens_on_Si": 0.5, "share_of_its_oxygens_on_Hf": 0.8}, "La": {"effective_coordination_number": 5.93, "oxygen_bond_angstrom": 2.453, "share_of_its_oxygens_on_Si": 0.5, "share_of_its_oxygens_on_Hf": 0.7}}, "Si_O_Si_bridges": 38, "oxygens_on_one_Si": 20, "O_O_bonds": 0}, "structure_from_the_learned_potentials": {"cell_angstrom": [10.5, 10.5, 30.0], "elements": "O O Si O Si Si Si O O O O Si O O O O O O O Si O Si O Si O Si Si O O Si O Si O O O O O Si O O Si O Si Si O O Si O O O O Si Si O O O Si O Si O O O O O O O O Si O Si Si O O O O O Hf O O Hf Hf Hf O O Hf O O O O O Hf O O Hf Hf Hf Hf O O O O O Hf O Hf O O O Hf O O O O O O O Hf Hf Hf Hf Hf O Hf Hf O O O O O O Hf O O Hf O O O Hf O O Hf O O O O O O O O La O La Hg Hg Hg O La O O Hg La O", "tags": "101011100100100101101010100100100100001110111010000001001110011101100010112121111111211222211212121111211221211222221111112121111111211112211111111111111111111111", "positions_angstrom": [[3.48, 1.265, 10.173], [4.858, 1.587, 7.769], [6.233, 6.874, 10.04], [4.294, 5.002, 6.847], [2.572, 1.151, 11.609], [3.206, 9.829, 14.084], [6.143, 8.323, 17.348], [9.667, 4.363, 6.251], [8.791, 8.791, 8.395], [2.932, 2.274, 12.677], [9.619, 6.216, 7.915], [8.195, 3.984, 6.872], [5.66, 5.968, 11.314], [8.882, 0.385, 5.3], [7.023, 5.058, 6.516], [9.548, 4.842, 10.488], [2.601, 3.229, 6.036], [2.073, 9.021, 14.87], [9.206, 2.407, 10.842], [2.325, 1.642, 6.136], [3.134, 6.245, 15.297], [7.65, 1.052, 6.146], [7.132, 8.784, 13.62], [9.894, 7.629, 8.651], [6.144, 1.924, 15.306], [5.708, 5.776, 7.104], [1.197, 8.036, 6.375], [9.249, 6.565, 12.42], [0.794, 8.129, 7.973], [0.125, 5.529, 6.821], [8.269, 6.409, 14.682], [8.999, 10.402, 8.4], [2.305, 1.253, 7.739], [7.845, 6.832, 10.191], [0.942, 1.291, 5.394], [7.701, 0.554, 7.698], [5.988, 5.991, 8.692], [3.509, 1.893, 8.646], [5.741, 8.386, 10.222], [9.856, 4.248, 13.831], [6.273, 4.489, 11.788], [0.524, 9.231, 5.523], [8.818, 5.389, 13.551], [3.236, 8.25, 18.564], [4.596, 8.967, 14.021], [8.339, 3.732, 8.469], [3.793, 4.817, 15.725], [3.242, 3.494, 8.656], [4.696, 9.592, 7.212], [5.389, 7.23, 6.442], [7.774, 2.646, 6.093], [4.857, 0.524, 6.511], [4.173, 8.086, 7.12], [7.364, 4.888, 12.923], [3.883, 7.493, 8.614], [3.593, 0.827, 5.527], [8.55, 3.633, 10.068], [1.9, 2.738, 18.053], [9.215, 6.36, 10.849], [1.544, 5.079, 7.481], [6.196, 0.616, 5.612], [1.055, 1.208, 11.029], [5.115, 3.606, 12.346], [10.29, 7.386, 10.204], [0.556, 6.672, 5.754], [9.336, 0.155, 9.922], [4.158, 4.871, 17.3], [10.387, 0.167, 5.88], [2.803, 8.039, 6.259], [2.924, 4.26, 7.251], [9.947, 0.994, 11.179], [10.269, 0.291, 7.49], [4.974, 2.913, 21.266], [8.426, 1.137, 21.932], [6.015, 4.621, 22.876], [0.555, 6.964, 14.129], [1.74, 6.367, 23.853], [4.936, 6.365, 21.435], [3.661, 0.707, 14.913], [1.334, 6.447, 19.997], [7.064, 2.557, 16.998], [1.336, 7.219, 15.924], [5.649, 0.877, 12.99], [8.425, 8.115, 21.914], [9.425, 1.118, 23.631], [8.276, 10.415, 15.322], [7.642, 9.899, 20.344], [6.013, 1.12, 22.883], [8.211, 2.868, 23.978], [3.07, 8.119, 23.814], [6.903, 6.373, 22.258], [0.395, 8.152, 20.485], [0.349, 5.582, 16.496], [1.74, 9.864, 23.856], [4.026, 8.117, 22.007], [6.904, 2.869, 22.258], [1.442, 2.86, 19.947], [8.209, 6.362, 23.973], [8.557, 3.694, 16.368], [0.35, 1.15, 20.556], [9.92, 9.92, 18.969], [2.185, 7.075, 18.067], [9.427, 4.619, 23.618], [2.464, 9.663, 18.302], [6.32, 10.345, 14.704], [3.066, 1.116, 23.804], [10.489, 2.86, 22.915], [6.977, 4.432, 18.363], [6.904, 9.87, 22.261], [8.447, 4.595, 21.886], [2.404, 6.328, 21.934], [8.209, 9.864, 23.984], [10.488, 6.366, 22.917], [10.487, 9.864, 22.926], [6.013, 8.12, 22.885], [0.7, 4.614, 24.691], [3.946, 4.624, 21.96], [3.939, 1.146, 21.884], [8.855, 1.18, 19.878], [8.815, 4.558, 19.904], [4.518, 2.577, 13.945], [5.87, 9.68, 16.542], [9.426, 8.119, 23.627], [8.77, 8.143, 19.871], [3.068, 4.62, 23.803], [2.418, 9.825, 21.972], [2.841, 1.133, 20.172], [3.006, 8.051, 20.173], [6.243, 7.04, 16.362], [7.549, 2.822, 20.329], [4.972, 4.042, 18.832], [4.92, 9.869, 21.44], [0.7, 1.119, 24.7], [9.496, 10.275, 16.919], [4.802, 8.102, 18.279], [3.232, 4.524, 19.983], [8.107, 1.116, 17.906], [1.739, 2.865, 23.851], [0.699, 8.113, 24.698], [7.554, 6.399, 20.332], [1.435, 10.014, 20.104], [9.829, 2.949, 19.176], [0.514, 4.684, 20.482], [2.477, 2.923, 21.986], [0.301, 1.012, 16.317], [7.608, 8.262, 18.116], [5.242, 2.363, 18.003], [9.752, 6.35, 19.069], [9.604, 0.209, 12.507], [5.8, 6.871, 14.143], [2.961, 3.477, 15.247], [8.497, 6.043, 16.909], [5.705, 9.925, 11.549], [2.854, 1.257, 16.885], [1.843, 6.83, 12.566], [7.029, 3.807, 10.555], [0.363, 3.35, 15.775], [5.135, 4.558, 14.825], [2.809, 10.227, 12.475], [2.962, 7.143, 10.344], [9.439, 8.849, 13.831], [10.15, 8.429, 16.302]]}, "structure_after_r2SCAN": {"cell_angstrom": [10.5, 10.5, 30.0], "elements": "O O Si O Si Si Si O O O O Si O O O O O O O Si O Si O Si O Si Si O O Si O Si O O O O O Si O O Si O Si Si O O Si O O O O Si Si O O O Si O Si O O O O O O O O Si O Si Si O O O O O Hf O O Hf Hf Hf O O Hf O O O O O Hf O O Hf Hf Hf Hf O O O O O Hf O Hf O O O Hf O O O O O O O Hf Hf Hf Hf Hf O Hf Hf O O O O O O Hf O O Hf O O O Hf O O Hf O O O O O O O O La O La Hg Hg Hg O La O O Hg La O", "tags": "101011100100100101101010100100100100001110111010000001001110011101100010112121111111211222211212121111211221211222221111112121111111211112211111111111111111111111", "positions_angstrom": [[3.434, 1.303, 10.189], [4.858, 1.587, 7.769], [6.073, 6.986, 9.984], [4.294, 5.002, 6.847], [2.436, 1.298, 11.56], [2.931, 10.082, 14.098], [5.754, 8.717, 17.32], [9.667, 4.363, 6.251], [8.791, 8.791, 8.395], [2.72, 2.471, 12.597], [9.619, 6.216, 7.915], [8.195, 3.984, 6.872], [5.479, 6.089, 11.248], [8.882, 0.385, 5.3], [7.023, 5.058, 6.516], [9.288, 4.966, 10.566], [2.601, 3.229, 6.036], [1.758, 9.312, 14.886], [9.059, 2.494, 10.855], [2.325, 1.642, 6.136], [2.779, 6.498, 15.324], [7.65, 1.052, 6.146], [6.804, 9.064, 13.528], [9.894, 7.629, 8.651], [5.837, 2.196, 15.236], [5.708, 5.776, 7.104], [1.197, 8.036, 6.375], [9.029, 6.784, 12.427], [0.794, 8.129, 7.973], [0.125, 5.529, 6.821], [7.931, 6.698, 14.633], [8.999, 10.402, 8.4], [2.305, 1.253, 7.739], [7.678, 7.056, 10.217], [0.942, 1.291, 5.394], [7.701, 0.554, 7.698], [5.988, 5.991, 8.692], [3.509, 1.893, 8.646], [5.545, 8.505, 10.204], [9.631, 4.578, 13.892], [6.09, 4.623, 11.747], [0.524, 9.231, 5.523], [8.534, 5.651, 13.552], [2.854, 8.66, 18.542], [4.304, 9.198, 14.109], [8.339, 3.732, 8.469], [3.445, 5.077, 15.754], [3.242, 3.494, 8.656], [4.696, 9.592, 7.212], [5.389, 7.23, 6.442], [7.774, 2.646, 6.093], [4.857, 0.524, 6.511], [4.173, 8.086, 7.12], [7.15, 5.056, 12.902], [3.883, 7.493, 8.614], [3.593, 0.827, 5.527], [8.393, 3.709, 10.077], [1.507, 3.123, 18.013], [9.02, 6.504, 10.862], [1.544, 5.079, 7.481], [6.196, 0.616, 5.612], [0.952, 1.347, 10.911], [4.92, 3.798, 12.37], [10.2, 7.407, 10.22], [0.556, 6.672, 5.754], [9.269, 0.202, 9.928], [3.767, 5.126, 17.335], [10.387, 0.167, 5.88], [2.803, 8.039, 6.259], [2.924, 4.26, 7.251], [9.86, 1.111, 11.134], [10.269, 0.291, 7.49], [4.543, 3.373, 21.124], [7.958, 1.589, 21.88], [5.552, 5.06, 22.835], [0.326, 7.263, 14.122], [1.277, 6.806, 23.812], [4.49, 6.807, 21.387], [3.363, 0.974, 14.902], [0.931, 6.836, 19.986], [6.663, 2.908, 16.948], [1.036, 7.543, 15.978], [5.341, 1.06, 12.948], [7.948, 8.543, 21.877], [8.962, 1.557, 23.59], [7.953, 10.639, 15.285], [7.233, 10.32, 20.299], [5.55, 1.559, 22.842], [7.748, 3.307, 23.937], [2.607, 8.558, 23.774], [6.44, 6.812, 22.217], [-0.022, 8.545, 20.463], [-0.016, 5.948, 16.508], [1.278, 10.303, 23.816], [3.586, 8.56, 21.989], [6.441, 3.308, 22.218], [1.002, 3.27, 19.937], [7.746, 6.802, 23.932], [8.158, 4.062, 16.332], [-0.082, 1.545, 20.53], [9.525, 10.302, 18.948], [1.816, 7.478, 18.04], [8.964, 5.058, 23.577], [2.09, 10.073, 18.253], [5.995, 10.617, 14.698], [2.603, 1.555, 23.763], [10.026, 3.3, 22.874], [6.521, 4.768, 18.323], [6.441, 10.309, 22.22], [7.971, 5.005, 21.856], [1.966, 6.759, 21.893], [7.746, 10.303, 23.943], [10.025, 6.805, 22.876], [10.024, 10.303, 22.885], [5.55, 8.559, 22.844], [0.238, 5.053, 24.65], [3.48, 5.078, 21.923], [3.479, 1.569, 21.854], [8.439, 1.571, 19.835], [8.44, 4.976, 19.912], [4.198, 2.838, 13.94], [5.513, 10.117, 16.58], [8.963, 8.558, 23.586], [8.356, 8.547, 19.861], [2.605, 5.059, 23.762], [1.987, 10.274, 21.933], [2.403, 1.559, 20.116], [2.586, 8.493, 20.138], [5.879, 7.472, 16.282], [7.124, 3.245, 20.261], [4.572, 4.285, 18.898], [4.477, 10.308, 21.393], [0.237, 1.558, 24.659], [9.138, 10.578, 16.912], [4.414, 8.476, 18.246], [2.75, 4.954, 19.94], [7.754, 1.501, 17.828], [1.276, 3.304, 23.81], [0.236, 8.552, 24.657], [7.146, 6.802, 20.288], [1.016, 10.418, 20.066], [9.436, 3.36, 19.144], [0.06, 5.1, 20.502], [2.043, 3.346, 21.943], [-0.028, 1.318, 16.358], [7.218, 8.645, 18.087], [4.845, 2.66, 17.952], [9.35, 6.741, 19.021], [9.573, 0.373, 12.507], [5.46, 7.087, 14.069], [2.626, 3.728, 15.26], [8.089, 6.428, 16.905], [5.503, 10.055, 11.546], [2.539, 1.572, 16.903], [1.634, 7.164, 12.547], [6.857, 3.876, 10.554], [0.008, 3.664, 15.877], [4.799, 4.825, 14.86], [2.601, 10.409, 12.481], [2.836, 7.396, 10.348], [9.118, 9.072, 13.812], [9.819, 8.744, 16.283]]}, "run_times": ["melt and quench of 2 cells with the learned potential PET-MAD, 64 runs (162 atoms): 2,483 to 5,645 s each on 4 vCPUs (AMD EPYC, Intel Xeon).", "r²SCAN relaxation, 117 runs (162 atoms): 129 to 1,489 s each on 16 vCPUs (AMD EPYC, Intel Xeon).", "HSE06 single point, 3 runs (162 atoms): 426 to 849 s each on 16 vCPUs (AMD EPYC, Intel Xeon)."]}